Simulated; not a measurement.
{"formula": "OsTe2", "space_group": "Pa-3", "property": "an insulator's quasiparticle gap, as photoemission measures it", "method": {"name": "a repeat of G₀W₀, starting from the crystal as relaxed in HSE06", "program": "The DFT code for the ground state", "settings": {"start": "r²SCAN"}, "as_run": ["G₀W₀ from r²SCAN: no result. It moves a filled level above an empty one. Either r²SCAN has the bands at the gap in the wrong order, or our one step of GW wrongly closes a narrow gap, as its incomplete basis wrongly narrows r²SCAN's in pyrite. It counts as no value, but on 64 k-points and with nothing extrapolated, the start's gap was 0.15 eV, and G₀W₀'s was −0.06."], "the_first_calculation_in_general": "One step of many-body perturbation theory corrects a starting functional's band edges for screened exchange and correlation. Excitons, phonons and spin–orbit coupling, which usually lower absorption edges, are left out. Started from r²SCAN it averaged 0.1 eV above 24 simple solids' measured gaps, and started from HSE06 0.3, scattering by 0.2. From r²SCAN, shallow filled d levels left gaps too narrow, by 1.4 eV in CuCl and 0.5 in ZnO, probably partly because our basis is incomplete. The DFT code calculates the quasiparticle levels. Our own scripts extrapolate them in plane waves and k-points, interpolate the corrections onto the crystal's denser bands, and for heavy atoms may estimate spin–orbit coupling from its effect in r²SCAN.", "caveats": ["Those differ slightly, which adds to the error of any difference between the runs, and can by itself fail a check."]}, "structure": {"cell": {"a": 6.398}, "sites": [["Os", "4a", 0, 0, 0], ["Te", "8c", 0.374, 0.374, 0.374]], "relaxed_in": "HSE06", "starting_structure": "a measured one from the Crystallography Open Database"}, "values": {}, "notes_on_the_results": {"notes": ["G₀W₀ from r²SCAN: no result. It moves a filled level above an empty one. Either r²SCAN has the bands at the gap in the wrong order, or our one step of GW wrongly closes a narrow gap, as its incomplete basis wrongly narrows r²SCAN's in pyrite. It counts as no value, but on 64 k-points and with nothing extrapolated, the start's gap was 0.15 eV, and G₀W₀'s was −0.06."]}}